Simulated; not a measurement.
{"formula": "Ta5Mo4Au", "space_group": "P4/mmm", "property": "plasma frequency and Fermi velocity", "method": {"name": "r²SCAN", "program": "The DFT code and BoltzTraP2 26.3.1", "known_error": "In our tests on 28 metals, its plasma frequencies missed the measured ones by 13% in the median and were mostly too high, most of all in the magnets Fe and FeSn, at 1.7 and 2.6 times the measured."}, "notes": ["BoltzTraP2 interpolated the bands from 304 irreducible k-points. The sums over the Fermi surface are at 300 K, without spin–orbit coupling. The plasma frequency is Drude's, unscreened. All electrons are taken to have one mean free path λ, which isn't calculated. Correlations that make electrons heavier are left out."], "values": {"plasma_frequency_eV": 4.48, "rms_fermi_velocity_1e5_m_per_s": 3.78, "resistivity_times_mean_free_path_1e-16_ohm_m2": 11.1, "lowest_plasma_frequency_eV": 3.82, "highest_plasma_frequency_eV": 4.77, "resistivity_times_mean_free_path_along_best_axis_1e-16_ohm_m2": 9.42, "resistivity_times_mean_free_path_along_worst_axis_1e-16_ohm_m2": 17.3}, "structure": {"cell": {"a": 3.252, "c": 15.999}, "sites": [["Ta", "1a", 0, 0, 0], ["Ta", "2g", 0, 0, 0.1992], ["Ta", "2g", 0, 0, 0.3921], ["Mo", "2h", 0.5, 0.5, 0.0997], ["Mo", "2h", 0.5, 0.5, 0.301], ["Au", "1d", 0.5, 0.5, 0.5]], "relaxed_in": "r²SCAN", "starting_structure": "a calculated one from the Alexandria database"}, "ground_state": {"method": "r²SCAN", "program": "dft", "energy_above_hull_meV_per_atom": 42, "magnetic_order": "none"}, "notes_on_the_results": {"notes": ["The plasma frequency is 4.77 eV in the ab plane and 3.82 along c, with a root mean square of 4.48. On their own k-mesh, these sums have 0.91 states per eV and atom at the Fermi level.", "The resistivity times λ is 9.42 × 10⁻¹⁶ Ω m² in the ab plane and 17.3 along c, with a harmonic mean of 11.1."]}, "run_times": {"this_property": ["r²SCAN single point with band energies (10 atoms, 288 k-points, bands at 56 k-points): 19 s on 4 vCPUs (AMD EPYC).", "r²SCAN single point with band energies, 4 runs (10 atoms, 288 k-points): from 10 s (bands at 128 k-points) to 23 s (bands at 320 k-points) on 16 vCPUs (AMD EPYC), summing to 69 s.", "BoltzTraP2, band interpolation and Boltzmann transport, 3 runs (10 atoms, 14 bands): from 7 s (56 irreducible k-points) to 10 s (304 irreducible k-points) on 4 vCPUs (AMD EPYC), summing to 24 s.", "Together these used 21 vCPU-minutes."]}}